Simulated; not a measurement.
{"formula": "InSiS3", "space_group": "P-31m", "property": "phonon spectrum", "method": {"name": "harmonic phonons by finite displacements in r²SCAN+rVV10", "program": "The DFT code for the forces and phonopy 4.13 for the interpolation, with our own scripts for the force constants and sums", "known_error": "In our tests of r²SCAN on insulators without moments, the highest optical frequency at Γ, without any longitudinal shift, was typically 1.3% from the measured one (91 crystals) and the entropy at 298 K 1.2% (62), with nine in ten within about 6 and 4%, but one soft polar mode was 30% too low."}, "notes": ["The force constants are from frozen waves at 4 distinct wavevectors, on a superlattice that is at least 12 Å across.", "The LO–TO splitting is from Born charges and ε∞ found by perturbation theory with r²SCAN.", "The sums over the modes are given whether or not the crystal survives to each temperature, and leave out anharmonicity and thermal expansion.", "An instability between the calculated wavevectors could be missed, as could a weak one to a uniform strain.", "The Debye temperature is that of a Debye spectrum with the same mean frequency, and can lie far from the usual one, which rests on the sound waves.", "The dispersion's lines are in the reciprocal axes of the conventional cell, and run from Γ up to the wave that doubles the primitive cell. A point with * is interpolated, which is least sure for the lowest branches, and can make a real mode imaginary. At ζ = 0 the longitudinal modes have their shift for that direction.", "The remaining notes are on the crystal's structure and ground state.", "The gap in r²SCAN+rVV10 is typically 20 to 30% too narrow, by our tests."], "caution": "Some of these results are doubtful; see the notes after them.", "structure": {"cell": {"a": 6.209, "c": 6.546}, "sites": [["In", "2c", "1/3", "2/3", 0], ["Si", "2e", 0, 0, 0.1721], ["S", "6k", 0.3324, 0, 0.2568]], "relaxed_in": "r²SCAN+rVV10", "starting_structure": "a calculated one from the Alexandria database"}, "values": {"has_imaginary_modes": false, "highest_frequency_cm-1": 591, "optical_frequencies_at_gamma_cm-1": [58, 110, 110, 134, 134, 142, 154, 154, 204, 204, 220, 220, 220, 231, 254, 254, 262, 270, 270, 299, 360, 413, 508, 508, 515, 515, 589], "frequencies_at_zone_boundary_cm-1": {"A": [22, 22, 49, 60, 107, 107, 138, 138, 152, 152, 152, 201, 201, 218, 218, 225, 228, 250, 250, 256, 273, 273, 318, 357, 418, 507, 507, 516, 516, 587], "M": [55, 57, 76, 88, 104, 120, 129, 152, 154, 168, 180, 205, 213, 214, 214, 216, 235, 240, 247, 261, 268, 270, 278, 359, 407, 513, 517, 530, 548, 591], "L": [57, 61, 78, 87, 106, 122, 123, 149, 154, 176, 179, 201, 214, 215, 216, 219, 227, 239, 250, 254, 261, 269, 293, 356, 408, 515, 516, 530, 543, 591]}, "dispersion_cm-1": {"(ζ, 0, 0)": {"ζ = 0": [0, 0, 0, 58, 110, 110, 134, 142, 153, 154, 154, 204, 221, 221, 221, 231, 232, 254, 262, 263, 269, 269, 299, 360, 413, 508, 508, 515, 549, 589], "ζ = 1/4*": [22, 52, 61, 82, 108, 109, 130, 143, 153, 166, 181, 196, 209, 213, 220, 220, 236, 248, 255, 262, 265, 272, 290, 360, 410, 510, 512, 523, 549, 590], "ζ = 1/2": [55, 57, 76, 88, 104, 120, 129, 152, 154, 168, 180, 205, 213, 214, 214, 216, 235, 240, 247, 261, 268, 270, 278, 359, 407, 513, 517, 530, 548, 591]}, "(ζ, ζ, 0)": {"ζ = 0": [0, 0, 0, 58, 110, 110, 134, 142, 153, 154, 154, 204, 221, 221, 221, 231, 232, 254, 262, 263, 269, 269, 299, 360, 413, 508, 508, 515, 549, 589], "ζ = 1/3*": [63, 63, 65, 97, 97, 110, 143, 154, 154, 167, 189, 189, 200, 214, 214, 227, 227, 258, 259, 259, 262, 262, 277, 358, 406, 515, 515, 541, 541, 591], "ζ = 1/2": [55, 57, 76, 88, 104, 120, 129, 152, 154, 168, 180, 205, 213, 214, 214, 216, 235, 240, 247, 261, 268, 270, 278, 359, 407, 513, 517, 530, 548, 591]}, "(0, 0, ζ)": {"ζ = 0": [0, 0, 0, 58, 110, 110, 134, 134, 143, 154, 154, 204, 204, 221, 221, 221, 231, 254, 254, 263, 269, 269, 314, 360, 415, 508, 508, 515, 515, 589], "ζ = 1/4*": [16, 16, 34, 59, 108, 108, 136, 136, 147, 153, 153, 203, 203, 219, 219, 222, 230, 251, 251, 259, 272, 272, 316, 359, 416, 507, 507, 516, 516, 588], "ζ = 1/2": [22, 22, 49, 60, 107, 107, 138, 138, 152, 152, 152, 201, 201, 218, 218, 225, 228, 250, 250, 256, 273, 273, 318, 357, 418, 507, 507, 516, 516, 587]}}, "density_of_states": {"bin_width_cm-1": 40, "percent_of_modes": [1, 9, 9, 11, 8, 19, 16, 3, 3, 0, 3, 0, 7, 6, 3]}, "mean_frequency_cm-1": 252, "mean_frequency_by_element_cm-1": {"In": 112, "Si": 394, "S": 252}, "debye_temperature_of_the_mean_frequency_K": 484, "widest_gap_cm-1": 89, "branch_groups": [{"branches": 23, "range_cm-1": [0, 318], "kinetic_energy_percent": {"S": 64, "In": 26}}, {"branches": 1, "range_cm-1": [355, 360], "kinetic_energy_percent": {"S": 92}}, {"branches": 1, "range_cm-1": [405, 418], "kinetic_energy_percent": {"S": 72, "Si": 27}}, {"branches": 4, "range_cm-1": [507, 549], "kinetic_energy_percent": {"Si": 62, "S": 38}}, {"branches": 1, "range_cm-1": [587, 591], "kinetic_energy_percent": {"Si": 91}}], "zero_point_energy_meV_per_atom": 46.9, "vibrational_free_energy_meV_per_atom": {"50 K": 46, "100 K": 44, "200 K": 29, "298 K": 6, "600 K": -106, "1000 K": -312}, "vibrational_entropy_J_per_K_mol_atoms": {"50 K": 2.7, "100 K": 8.2, "200 K": 18.8, "298 K": 26.9, "600 K": 43.0, "1000 K": 55.4}, "isochoric_heat_capacity_J_per_K_mol_atoms": {"50 K": 4.9, "100 K": 11.6, "200 K": 18.7, "298 K": 21.5, "600 K": 24.0, "1000 K": 24.6}, "isochoric_specific_heat_at_298_K_J_per_g_K": 0.45, "mean_on_site_force_constant_N_per_m": {"In": 113, "Si": 311, "S": 144}, "rms_displacement_along_one_axis_at_298_K_Å": {"In": 0.117, "Si": 0.101, "S": 0.109}, "rms_displacement_along_one_axis_at_0_K_Å": {"In": 0.042, "Si": 0.048, "S": 0.052}, "rms_displacement_by_axis_at_298_K_Å": {"In": {"c": 0.155, "perpendicular to c": 0.092}, "Si": {"c": 0.127, "perpendicular to c": 0.085}, "S": {"c": 0.134, "perpendicular to c": 0.095}}}, "ground_state": {"method": "r²SCAN+rVV10", "program": "dft", "energy_above_hull_meV_per_atom": 0, "magnetic_order": "none"}, "notes_on_the_results": {"notes": ["The optical frequencies at Γ are without the shift of the longitudinal modes, which takes none above the highest.", "The zone's boundary is listed only where a wave doubles the cell. The softest mode there has 51% of its kinetic energy on In, 38% on S and 11% on Si, and moves the atoms mostly perpendicular to c.", "The displacements are rough, since they rest on long waves that slide layers, chains or molecules past one another."]}, "run_times": {"this_property": ["r²SCAN+rVV10 single point (10 atoms, 192 k-points): 12 s on 4 vCPUs (AMD EPYC).", "r²SCAN+rVV10 single point, 30 runs: from 8 s (10 atoms, 192 k-points) to 26 s (20 atoms, 96 k-points) on 16 vCPUs (AMD EPYC), summing to 9.2 min.", "r²SCAN DFPT permittivity and Born charges with their ground state (10 atoms, 81 k-points, further k-points of its own for the field's response): 2.6 min on 4 vCPUs (AMD EPYC 7R43).", "phonopy, phonon spectrum and thermal properties from given force constants (10 atoms): 2 s on 4 vCPUs (Intel Xeon).", "phonopy, phonon density of states from given force constants (10 atoms): 2 s on 4 vCPUs (Intel Xeon).", "phonopy, phonon dispersion from given force constants (10 atoms): 1 s on 4 vCPUs (Intel Xeon).", "Together these used 2.6 vCPU-hours."]}}